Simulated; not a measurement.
{"formula": "NaMnGeF5", "space_group": "C2/c", "property": "magnetocrystalline anisotropy and orbital moments", "method": {"name": "r²SCAN with spin–orbit coupling, in the projected form, by second variation, without the spins' canting", "program": "dft", "known_error": "On insulators with first-row d³ or high-spin d⁵ ions in our tests, it missed the measured anisotropy by up to 0.35 meV per magnetic atom. On eight of those in the DFT code, second variation missed by up to 0.13 meV, which was half of that crystal's measured value, and gave the wrong sign for one with a tiny anisotropy. r²SCAN has no unique form for spins that can tilt. On 60 random magnets with small cells, in the DFT code but with older PAW data and coarser k-meshes, the spin–orbit part in its multicollinear form, which we trust less, differed from the projected form's by a median of 21%, and had the other sign for 6."}, "notes": ["These values belong to the calculated collinear order, which may well not be the real one, and another order would have others.", "The anisotropy is for 0 K, and includes the dipolar energy.", "An element's sites are numbered as they come in the structure.", "The remaining notes are on the crystal's structure and ground state.", "In our tests on five chlorides and bromides, the gap in r²SCAN with a U was up to 1.5 eV too narrow. We have tested no fluoride, whose gap may be several eV too narrow.", "r²SCAN+U can choose the wrong magnetic order, or give one to a crystal that really has none."], "caution": "Some of these results are doubtful; see the notes after them.", "values": {"anisotropy_constant_MJ_per_m3": 0.0061, "anisotropy_energy_meV_per_magnetic_atom": 0.0046, "easy_axis": "[2 0 −1]", "hard_axis": "[0.78 0 1]", "direction_is_clear_of_the_known_error": false}, "structure": {"cell": {"a": 7.931, "b": 8.619, "c": 7.951, "beta": 115.96}, "sites": [["Na", "4e", 0, 0.0568, 0.25], ["Mn", "4c", 0.25, 0.25, 0], ["Ge", "4e", 0, 0.4567, 0.25], ["F", "4e", 0, 0.7917, 0.25], ["F", "8f", 0.0768, 0.2912, 0.1415], ["F", "8f", 0.2217, 0.0045, 0.0309]], "relaxed_in": "r²SCAN+U (U = 1.7 eV on Mn)", "starting_structure": "a calculated one from the Alexandria database"}, "ground_state": {"method": "r²SCAN+U", "program": "dft", "energy_above_hull_meV_per_atom": 172, "magnetic_order": "antiferromagnetic"}, "notes_on_the_results": {"notes": ["In the calculated order, spins are opposed in all of the Mn–Mn pairs at 4.21 Å and in half at 5.86 Å. The real crystal's pattern can be another.", "Spin–orbit coupling is added to the collinear state by second variation. In r²SCAN the spin moments within atomic spheres are Mn ±4.27, F3 ±0.03 μB. This calculation leaves out the U, so its moments and gap differ from the ground state's. Without spin–orbit coupling, and on a rough k-mesh, the gap is about 3.3 eV.", "The easiest direction comes out as [2 0 −1]. Spins along b cost 0.0046 meV per magnetic atom more, and along [0.78 0 1], the hardest, 0.0663. The barrier between the first two is K = 0.0061 MJ/m³. K is less than semilocal functionals usually miss by in an insulator, so which direction is easier isn't settled.", "In meV per magnetic atom, the energy along b less that along [2 0 −1] is made of +0.0063 from spin–orbit coupling in second variation and −0.0017 from the dipolar fields between the atoms (without a sample's shape). Half the change in each element's spin–orbit energy is Na −0.0001, Mn +0.0006, Ge +0.0029, F +0.0026. That splits what two elements cause together equally between them, and would add up to the first part if second order were exact.", "Orbital moments projected on orthogonalised (Löwdin) atomic orbitals are all under 0.002 μB.", "The dipolar part is summed over the spin density of the run without spin–orbit coupling. It leaves out each atom's field on itself, taking an atom to be all the points that lie nearest to it. With touching spheres as the atoms, it would be −0.0016 meV per magnetic atom, in place of −0.0017.", "In its projected form, r²SCAN sees the spin density only along the direction that is being tested, so a tilt of the spins away from that direction has no exchange field. Symmetry lets the spins cant when they lie along some of these directions. The projected form leaves out the energy of that canting, which can exceed the whole anisotropy, and reverse its sign. Second variation in the multicollinear form, which includes canting but can also give an ion a false anisotropy, above all one of spin ½, would make the whole energy along b less that along [2 0 −1] −0.0046 meV per magnetic atom, in place of +0.0046, and b the easiest direction.", "The finest k-mesh has 360 points, with a smearing of 0.05 eV. The directions are compared by their free energies at that smearing. The PAW data and the cutoff, of 627 eV, are the defaults of the DFT code."]}, "run_times": {"this_property": ["r²SCAN single point (16 atoms, 45 k-points, spin-polarised): 61 s on 4 vCPUs (Intel Xeon).", "NumPy and SciPy, dipolar sum over the spin density: 26 s on 4 vCPUs (Intel Xeon).", "r²SCAN single point with force-theorem magnetic anisotropy, continued from the converged state, 2 runs (16 atoms, 45 k-points, 360-point k-mesh for the non-self-consistent bands, spin-polarised): 9.5 to 12 min each on 4 vCPUs (Intel Xeon).", "Together these used 91 vCPU-minutes."]}}